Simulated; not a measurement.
{"formula": "Ag2Ga2SeS3", "space_group": "C2", "property": "elastic stiffness", "method": {"name": "r²SCAN, from the stresses under strains of about 1% with the atoms relaxed, at 0 K", "program": "dft", "known_error": "In our tests of r²SCAN on semiconductors and insulators without moments, the bulk modulus was typically 6% from the measured one (167 crystals), and the shear modulus 4%, mostly too high (57)."}, "notes": ["The constants are the independent ones, in Voigt's notation, with x along a and y in the plane of a and b.", "The first three moduli are a polycrystal's, as Hill's means of Reuss's and Voigt's bounds, and they give the sound speeds and the Debye temperature. The hydrostatic bulk modulus is a single crystal's, in the limit of zero pressure. The minimum conductivity is Cahill's estimate of what vibrations alone would carry in the same solid fully disordered, at high temperature, and isn't the crystal's.", "An elastically stable crystal can still have unstable vibrations.", "The remaining notes are on the crystal's structure and ground state.", "r²SCAN puts Cu's and Ag's filled d levels too high, so such a compound's gap is typically 0.6 to 1.1 eV too narrow, and can close."], "structure": {"cell": {"a": 11.988, "b": 5.764, "c": 5.876, "beta": 118.56}, "sites": [["Ag", "4c", 0.1349, 0, 0.871], ["Ga", "4c", 0.1261, 0.4826, 0.3805], ["Se", "2a", 0, 0.7102, 0], ["S", "2b", 0, 0.2735, 0.5], ["S", "4c", 0.2489, 0.2325, 0.2919]], "relaxed_in": "r²SCAN", "starting_structure": "a calculated one from the Materials Project"}, "values": {"bulk_modulus_GPa": 64.8, "shear_modulus_GPa": 18.9, "young_modulus_GPa": 51.7, "poisson_ratio": 0.37, "elastically_stable": true, "elastic_constants_GPa": {"C11": 88.9, "C12": 55.3, "C13": 49.3, "C22": 81.5, "C23": 56.5, "C33": 92.9, "C44": 24.7, "C55": 16.3, "C66": 25.9, "C15": -9.4, "C25": -0.7, "C35": 2.3, "C46": -5.9}, "density_g_per_cm3": 4.94, "hydrostatic_bulk_modulus_GPa": 64.5, "bulk_modulus_bounds_GPa": [64.5, 65.1], "shear_modulus_bounds_GPa": [17.6, 20.2], "universal_anisotropy_index": 0.75, "bulk_over_shear_modulus": 3.43, "young_moduli_along_x_y_z_GPa": [43.6, 36.6, 49.9], "linear_compressibilities_along_x_y_z_per_TPa": [5.84, 5.31, 4.36], "longitudinal_sound_speed_km_per_s": 4.27, "transverse_sound_speed_km_per_s": 1.96, "mean_sound_speed_km_per_s": 2.2, "debye_temperature_K": 233, "minimum_lattice_thermal_conductivity_W_per_m_K": 0.57}, "ground_state": {"method": "r²SCAN", "program": "dft", "energy_above_hull_meV_per_atom": 3, "magnetic_order": "none"}, "run_times": {"this_property": ["r²SCAN relaxation in a fixed cell for the elastic constants, 9 runs (8 atoms, 120 k-points): from 17 s (5 steps) to 42 s (8 steps) on 16 vCPUs (AMD EPYC), summing to 4.1 min."]}}